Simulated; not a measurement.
{"formula": "Rb3ThPu2Se6", "space_group": "C2/m", "property": "electric field gradients and quadrupole couplings", "method": {"name": "r²SCAN+rVV10", "program": "dft", "known_error": "In our tests on 74 crystals, none a known magnet or with a U, 83 quadrupole couplings lay typically 10% from the measured ones, but small ones can be far off, and in four salts with nearly degenerate d orbitals Fe's Mössbauer splittings were mostly 1.6 to 3 times too large."}, "notes": ["The gradients are for atoms at rest. Vzz is the tensor's principal value of largest size. A coupling is the size of eQVzz/h, for the isotope's tabulated quadrupole moment Q (Stone, IAEA, INDC(NDS)-0833, 2021). A site's number counts its element's sites in the structure's order.", "Spin–orbit coupling is left out, which can move the gradients at and beside Th and Pu. In our tests it moved some heavy elements' by next to nothing, and Bi's in Bi₂Se₃ by over half.", "We haven't compared a gradient at Th with measurement, so the known error doesn't cover it.", "The gradients are those of the magnetic state, whose order, uneven filling of the orbitals or slight distortion can give a site a gradient or an asymmetry that the structure's symmetry forbids. Where it makes a site's atoms differ, the largest is given. An NQR line leaves out the hyperfine field of that order, which would split it.", "The remaining notes are on the crystal's structure and ground state.", "A partly filled 5f shell has several states in r²SCAN, and a calculation can end in one that is up to 0.1 eV per atom above the lowest, with another gap and another ranking of the magnetic orders. In our tests, r²SCAN's volumes for metals with moments on plutonium ran from 6% too small to 10% too large.", "The ground state's moments on plutonium are the spins alone, without the orbital moments that spin–orbit coupling brings. The real moments on plutonium, and their order, may be quite different, and in many such metals they vanish.", "r²SCAN+rVV10 can give a metal moments that are too large, or that the real one lacks, and can choose the wrong order."], "caution": "Some of these results are doubtful; see the notes after them.", "structure": {"cell": {"a": 7.515, "b": 13.071, "c": 8.274, "beta": 107.71}, "sites": [["Rb", "2a", 0, 0, 0], ["Rb", "4g", 0, 0.3309, 0], ["Th", "2d", 0, 0.5, 0.5], ["Pu", "4h", 0, 0.1665, 0.5], ["Se", "4i", 0.2394, 0, 0.7023], ["Se", "8j", 0.2307, 0.3366, 0.7019]], "relaxed_in": "r²SCAN+rVV10", "starting_structure": "a calculated one from the Alexandria database"}, "values": {"sites": {"Rb1": {"Vzz_1e21_V_per_m2": -4.5, "asymmetry": 0.02, "Vzz_axis": "at 44° to its shortest bond (to Se)", "isotope": "87Rb", "quadrupole_coupling_size_MHz": 14.5, "highest_NQR_line_MHz": 7.26}, "Rb2": {"Vzz_1e21_V_per_m2": -4.41, "asymmetry": 0.0, "Vzz_axis": "at 43° to its shortest bond (to Se)", "isotope": "87Rb", "quadrupole_coupling_size_MHz": 14.2, "highest_NQR_line_MHz": 7.11}, "Th": {"Vzz_1e21_V_per_m2": 9.35, "asymmetry": 0.13, "isotope": "229Th", "quadrupole_coupling_size_MHz": 703, "highest_NQR_line_MHz": 210}, "Pu": {"Vzz_1e21_V_per_m2": null}, "Se1": {"Vzz_1e21_V_per_m2": 0.85, "asymmetry": 0.66}, "Se2": {"Vzz_1e21_V_per_m2": -1.1, "asymmetry": 0.27}}}, "ground_state": {"method": "r²SCAN+rVV10", "program": "dft", "energy_above_hull_meV_per_atom": 0, "magnetic_order": "ferromagnetic", "kind_of_order_is_decided_in_this_method": false}, "notes_on_the_results": {"notes": ["In 10²¹ V/m², Vzz comes out as +10.0 (asymmetry 0.14) at Pu. That isn't given as a value, since the f shell may be partly filled, and this calculation can't be relied on for which of its orbitals are filled.", "At Th, Se1 and Se2, a coarser mesh of k-points may change the gradient by up to a quarter, or by 0.04 × 10²¹ V/m² where it is small.", "The remaining notes are on the crystal's structure and ground state.", "The magnetic order is undecided, since the lowest states are too close to rank with confidence.", "The ground state's Fermi level lies less than 0.1 eV above a gap of about 0.4 eV, with 1 electron between them for every 12 atoms. DFT can miss strong correlation in the 5f bands of plutonium, so the real states at the Fermi level may be quite different."]}, "run_times": {"this_property": ["r²SCAN+rVV10 single point with electric field gradients, with its SCF unconverged (12 atoms, 567 k-points, spin-polarised): 12 min on 16 vCPUs (Intel Xeon).", "r²SCAN+rVV10 single point with electric field gradients (12 atoms, 567 k-points, spin-polarised): 24 min on 32 vCPUs (Intel Xeon).", "r²SCAN+rVV10 single point with electric field gradients (12 atoms, 240 k-points, spin-polarised): 25 min on 16 vCPUs (Intel Xeon).", "Together these used 23 vCPU-hours."]}}